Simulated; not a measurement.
{"formula": "AgMg2GaSe4", "space_group": "I-42m", "property": "piezoelectric response", "method": {"name": "r²SCAN+rVV10, from the Berry phases and stresses of strained cells, the Born charges and the vibrations at Γ, at 0 K, with the response to a field in r²SCAN", "program": "dft", "known_error": "In our tests of r²SCAN on three crystals like wurtzite, d₃₃ was 2 to 20% from the measured one, and a soft crystal's coefficients, or those whose electrons' and atoms' parts largely cancel, can be much further off."}, "notes": ["The coefficients are the independent ones of one domain, in Voigt's notation, with x along a and y in the plane of a and b. e is for a held strain, and d for a free crystal.", "The remaining notes are on the crystal's structure and ground state.", "r²SCAN+rVV10 puts Cu's and Ag's filled d levels too high, so such a compound's gap is typically 0.6 to 1.1 eV too narrow, and can close."], "caution": "Some of these results are doubtful; see the notes after them.", "values": {"largest_longitudinal_e_C_per_m2": 0.22, "largest_longitudinal_d_pC_per_N": 4.5, "largest_shear_d_pC_per_N": 8.6, "size_of_hydrostatic_d_pC_per_N": 0.0, "largest_longitudinal_g_mV_m_per_N": 62.8, "largest_thickness_coupling_k2_percent": 0.8, "largest_shear_thickness_coupling_k2_percent": 2.5, "largest_clamped_film_e31f_C_per_m2": 0.22, "largest_harvesting_figure_GPa": 0.7, "e_C_per_m2": {"e14": -0.21, "e36": -0.16}, "d_pC_per_N": {"d14": -8.6, "d36": -6.2}, "elastic_constants_GPa": {"C11": 71.0, "C12": 49.3, "C13": 48.3, "C33": 63.8, "C44": 23.9, "C66": 25.6}}, "structure": {"cell": {"a": 5.985, "c": 11.283}, "sites": [["Ag", "2a", 0, 0, 0], ["Mg", "4d", 0, 0.5, 0.25], ["Ga", "2b", 0, 0, 0.5], ["Se", "8i", 0.2322, 0.2322, 0.3769]], "relaxed_in": "r²SCAN+rVV10", "starting_structure": "a calculated one, made by putting other elements into a structure from the Materials Project or the Crystallography Open Database and relaxing it with the learned potential PET-OMat"}, "ground_state": {"method": "r²SCAN+rVV10", "program": "dft", "energy_above_hull_meV_per_atom": 17, "magnetic_order": "none"}, "notes_on_the_results": {"notes": ["The longitudinal e is largest in size along (x, y, z) = (0.58, 0.58, 0.58), at −0.22 C/m². Of that, +0.59 comes from the electrons with the atoms held, and −0.81 from the atoms' shifts.", "A plate's most nearly longitudinal thickness vibration has a coupling k² of up to 0.8%, with the plate's normal along (x, y, z) = (0.57, 0.57, 0.59). Along it, the static permittivity with the cell held is 7.9, and the stiffness against stretching is 88 GPa. A shear thickness vibration's k² is up to 2.5%, with the normal along the lattice's [110].", "In a film that its substrate holds in the plane, the transverse coefficient e₃₁,f, which is the charge on its faces for a stretch in the plane, is up to 0.22 C/m² in size, with the film's normal along (x, y, z) = (0.56, 0.56, 0.60). The harvesting figure e₃₁,f²/ε is up to 0.7 GPa, with the normal along (x, y, z) = (0.56, 0.56, 0.60), where the film's relative permittivity is 8.0.", "In size, the largest longitudinal d is 4.5 pC/N, along (x, y, z) = (0.58, 0.58, 0.58). The largest voltage coefficient g of a plate with electrodes on its faces, which is d over the free crystal's permittivity, both along its normal, is 62.8 mV m/N, along (x, y, z) = (0.58, 0.58, 0.58). The largest shear coefficient of any cut is 8.6 pC/N in size, with the field along a, and the shear in the plane normal to the field. The crystal isn't polar, so an equal pressure on all sides gives no polarisation.", "The electrons' and the atoms' parts largely cancel, so e and the figures that follow from it are rough."]}, "run_times": {"this_property": ["r²SCAN+rVV10 finite-difference Γ-point phonons with their ground state (8 atoms, 75 k-points): 1.8 min on 16 vCPUs (AMD EPYC).", "r²SCAN DFPT permittivity and Born charges with their ground state (8 atoms, 75 k-points, 144-point k-mesh for the field's response in a reduced basis): 5.5 min on 4 vCPUs (AMD EPYC).", "r²SCAN+rVV10 single point with Berry-phase polarisation, 5 runs (8 atoms, 6×6×6 k-mesh): 62 s to 2.3 min each on 4 vCPUs, summing to 8.6 min.", "Together these used 86 vCPU-minutes."]}}